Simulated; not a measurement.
{"formula": "Li2FeSiO4", "space_group": "Pmn2_1", "property": "Bader charges", "method": {"name": "r²SCAN+U (U = 2.5 eV on Fe), with Bader's analysis of the density", "program": "our DFT code", "known_error": "In our tests on over 100 crystals, our DFT code's and VASP's mean charges of an element differed by 0.01 e in the median, and by about 0.3 e at most, in perchlorates, where our DFT code's match a calculation with all the electrons."}, "notes": ["A Bader charge is not an oxidation state: in a salt it's usually smaller, and in an alloy it also counts how the atoms share the space.", "Our own script averages the atoms' charges, and gives any maximum of the density on a bond between two like atoms of a non-metal or metalloid to those atoms.", "The remaining notes are on the crystal's structure and ground state.", "In our tests on oxides, the gap in r²SCAN with a U missed measured ones by 0.5 eV on average, and was about as often too wide as too narrow.", "r²SCAN+U can choose the wrong magnetic order, or give one to a crystal that really has none."], "caution": "The crystal's structure or ground state is in some doubt; see the notes after the results.", "values": {"mean_charges_e": {"Li": 0.89, "Fe": 1.42, "Si": 3.3, "O": -1.63}, "mean_basin_volumes_Å3": {"Li": 2.9, "Fe": 11.5, "Si": 2.8, "O": 15.5}}, "structure": {"cell": {"a": 6.282, "b": 5.305, "c": 4.926}, "sites": [["Li", "4b", 0.25, 0.1689, 0], ["Fe", "2a", 0, 0.3211, 0.493], ["Si", "2a", 0, 0.6695, 0.0091], ["O", "2a", 0, 0.3737, 0.9115], ["O", "2a", 0, 0.6795, 0.3406], ["O", "4b", 0.2136, 0.8144, 0.898]], "relaxed_in": "r²SCAN+U (U = 2.5 eV on Fe)", "starting_structure": "a measured one from the Crystallography Open Database"}, "ground_state": {"method": "r²SCAN+U", "program": "our DFT code", "energy_above_hull_meV_per_atom": 0, "magnetic_order": "antiferromagnetic"}, "notes_on_the_results": {"notes": ["The remaining notes are on the crystal's structure and ground state.", "The lowest calculated mixture of competing phases rests on the fitted energy of Fe, with which that metal's compounds are usually off by 0.1 eV for each of its atoms, and seldom by over 0.3. Alloys and other metal-rich compounds of Fe are left out in r²SCAN+U, and one of them might lower the mixture."]}, "run_times": {"this_property": ["Our DFT code, r²SCAN+U single point with Bader charges (32 atoms, 120 k-points, spin-polarised): 72 s on 16 vCPUs (AMD EPYC)."]}}